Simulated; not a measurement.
{"formula": "NaFe3O5", "space_group": "Pnnm", "property": "magnetic ground state among collinear orders", "method": {"name": "r²SCAN+U (U = 2.5 eV on Fe)", "program": "dft", "known_error": "On oxides and halides with a U in our tests, it told rightly whether a magnet has a net moment or is an antiferromagnet in 158 of 184, missed measured ordered moments by 0.3 μB on average, and gave an order to 10 of 11 that really have none. Its competing phases and elements may have used any of our builds. Put on one zero, their energies agreed within 0.13 meV per atom in nine of ten, but about one magnetic run in fifty ended in another state."}, "notes": ["The moments are spins alone, and a site's is that within a sphere whose radius is about 0.4 of its atom's shortest bond.", "A label such as Fe1 counts that element's sites, in the structure's order.", "In our tests on oxides, the gap in r²SCAN with a U missed measured ones by 0.5 eV on average, and was about as often too wide as too narrow."], "caution": "Some of these results are doubtful; see the notes after them.", "structure": {"cell": {"a": 10.299, "b": 12.552, "c": 3.015}, "sites": [["Na", "4g", 0.0205, 0.2381, 0], ["Fe", "2a", 0, 0, 0], ["Fe", "2d", 0, 0.5, 0.5], ["Fe", "4g", 0.2213, 0.6194, 0], ["Fe", "4g", 0.2612, 0.3628, 0], ["O", "4g", 0.1269, 0.4632, 0], ["O", "4g", 0.1641, 0.0797, 0], ["O", "4g", 0.2748, 0.7739, 0], ["O", "4g", 0.4118, 0.141, 0], ["O", "4g", 0.4328, 0.4029, 0]], "relaxed_in": "r²SCAN+U (U = 2.5 eV on Fe)", "starting_structure": "a calculated one from the Materials Project"}, "values": {"magnetic_order": "antiferromagnetic", "kind_of_order_is_decided_in_this_method": true, "net_moment_μB_per_formula_unit": 0.0, "site_moments_μB": {"Fe1": [3.91, -3.91], "Fe2": [3.94, -3.94], "Fe3": [3.94, -3.94], "Fe4": [3.69, -3.69], "O1": [0.05, -0.05], "O2": [0.13, -0.13], "O3": [0.19, -0.19], "O4": [0.09, -0.09]}, "list_of_orders": [{"order": "the ground state's order (spins opposed in none of the Fe1–Fe1 pairs at 3.01 Å, all of the Fe2–Fe3 pairs at 3.12 Å, none of the Fe3–Fe4 pairs at 3.25 Å and all of the Fe1–Fe4 pairs at 3.36 Å)", "energy_meV_per_magnetic_atom": -198}, {"order": "spins opposed in none of the Fe1–Fe1 pairs at 3.01 Å, none of the Fe2–Fe3 pairs at 3.12 Å, all of the Fe3–Fe4 pairs at 3.25 Å and all of the Fe1–Fe4 pairs at 3.36 Å", "energy_meV_per_magnetic_atom": -157}, {"order": "spins opposed in all of the Fe1–Fe1 pairs at 3.01 Å, half of the Fe2–Fe3 pairs at 3.12 Å, all of the Fe3–Fe4 pairs at 3.25 Å and half of the Fe1–Fe4 pairs at 3.36 Å", "energy_meV_per_magnetic_atom": -144}, {"order": "parallel spins", "energy_meV_per_magnetic_atom": 0}]}, "ground_state": {"method": "r²SCAN+U", "program": "dft", "energy_above_hull_meV_per_atom": 17}, "notes_on_the_results": {"notes": ["By their coarse meshes of k-points, the list's energies can be several meV off.", "The crystal's relaxation moved far from the starting structure.", "Spins are parallel out to 3.01 Å, and opposed in all of the Fe2–Fe3 pairs at 3.12 Å and in none of the Fe3–Fe4 pairs at 3.25 Å. The spins form alternating (010) layers, 1.6 to 3.1 Å apart.", "This is the lowest state found from 79 collinear starts. The list's distances and energies, per Fe, are from rougher runs with fewer k-points, on one structure close to the final one. With the two compared states relaxed and with the full k-points, this state lies 188 meV per Fe below parallel spins. The list leaves out further states, from −137 up."]}}